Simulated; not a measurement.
{"formula": "Ni3PdSe8", "space_group": "C2/m", "property": "optical response and colour of a metal", "method": {"name": "r²SCAN+rVV10", "program": "dft", "known_error": "In our tests on 21 metals, its reflectance near 633 nm missed the measured one by 4 percentage points in the median, but by 19 to 28 in copper, TiN and AuAl₂, and in an earlier test by 38 in VN."}, "notes": ["The spectrum is that of independent particles, without local fields or spin–orbit coupling. The free electrons' damping isn't calculated, but taken as 0.1 eV. The transitions between bands are smeared by 0.1 eV, and their lifetimes, which would smooth peaks and dips, are left out.", "A reflectance is a flat surface's at normal incidence, and the colour is that of its mirror reflection in daylight. They and ε are means over polarisations. The film is free-standing and has that mean ε, and the sunlight is AM1.5G. The sphere is far smaller than the wavelength, and a value for a range is a mean over photon energy.", "Local fields would change ε most for light polarised perpendicular to its layers.", "The lowest plasmon is taken as the first energy at which ε₁ rises through zero with an ε₂ under 2, or under 5 if that zero is sharp. The strongest peak of energy loss can lie far higher. Over 8 eV ε₁ often grazes zero, so the plasmon can be many eV wide, and another zero could have counted. Its energy hasn't been tested against measurement."], "values": {"unscreened_plasma_energy_of_free_electrons_eV": 2.88, "least_unscreened_plasma_energy_over_polarisations_eV": 2.67, "polarisation_of_plasmon_and_onset": "in the direction in which the crystal conducts best", "lowest_plasmon_eV": 20.23, "interband_onset_eV": null, "reflectance_percent": {"450 nm": 52, "550 nm": 54, "633 nm": 54, "650 nm": 54}, "permittivity_at_633_nm": {"ε1": -0.84, "ε2": 22}, "interband_ε2": {"0.5 eV": 12, "0.75 eV": 15, "1 eV": 27, "1.25 eV": 28, "1.5 eV": 28, "2 eV": 21, "3 eV": 9.1, "5 eV": 3.9}, "plasmonic_quality_−ε1/ε2_at_633_nm": 0.04, "colour_CIELAB": {"L*": 79, "a*": -2, "b*": 2, "C*": 2}, "sunlight_absorbed_by_an_opaque_piece_percent": 47, "daylight_through_a_10_nm_film_percent": 24, "width_of_hyperbolic_range_eV": 0.0, "absorption_of_a_small_sphere_in_water_um2_per_um3": {"400 to 700 nm": 19, "700 to 1350 nm": 4.7}, "mean_interband_ε2_from_800_to_2500_nm": 23}, "structure": {"cell": {"a": 12.271, "b": 7.11, "c": 6.733, "beta": 125.56}, "sites": [["Ni", "2a", 0, 0, 0], ["Ni", "4e", 0.25, 0.25, 0], ["Pd", "2b", 0, 0.5, 0], ["Se", "4i", 0.2384, 0, 0.2251], ["Se", "4i", 0.2523, 0, 0.7667], ["Se", "8j", 0.0125, 0.2401, 0.7673]], "relaxed_in": "r²SCAN+rVV10", "starting_structure": "a calculated one from the Alexandria database"}, "ground_state": {"method": "r²SCAN+rVV10", "program": "dft", "energy_above_hull_meV_per_atom": 38, "magnetic_order": "none"}, "notes_on_the_results": {"notes": ["The free electrons' plasma energy is 2.88 eV (3.1 at 4° from c, 2.9 along b and 2.7 nearly perpendicular to the bc plane). The plasmon is given for light polarised in the direction in which the crystal conducts best. That polarisation's ε₁ first rises through zero at 0.57 eV, but with an ε₂ of 19 that is too damped to count as a plasmon. The lowest zero that is sharp, or has little loss, is the plasmon at 20.23 eV.", "Up to 8 eV, the mean ε₂ of the transitions between bands has local peaks of 29 at 1.4 eV and 4.7 at 6.8 eV. For light polarised in the direction in which the crystal conducts best, the ε₂ of the transitions between bands is already over 1 at 0.3 eV, the lowest energy that is looked at, so no onset is given. A clear window, in which it stays under 1 just above the plasmon, is looked for only where the plasmon lies under 5 eV.", "At 633 nm, by axis, ε is −3.1 + 26i at 6° from a, −2.1 + 26i along b and 2.7 + 13i nearly perpendicular to the ab plane. Depending on the polarisation, the reflectance runs from 43 to 60%, a contrast of 17 points.", "The absorption of a small sphere of it in water has no strong, clear peak between 0.5 and 5 eV, but rises to 83 μm² per μm³ by 5 eV. The sphere's plasmon needs ε₁ near −3.5 and a small ε₂.", "From 3.04 eV to 4.80 eV, ε₁ is negative for one polarisation and positive for another, and that is the widest of several such stretches. But to count as hyperbolic it has to be larger in size than ε₂ in both, and no such range is 0.05 eV wide. Within that stretch it comes nearest at 3.84 eV, where ε is −3.5 + 6.4i along a and 3.8 + 6.0i perpendicular to the ab plane."]}, "run_times": {"this_property": ["r²SCAN+rVV10 single point with independent-particle optics (12 atoms, 252 k-points, 193 bands, k·p interpolation between the k-points): 72 s on 16 vCPUs (AMD EPYC)."]}}